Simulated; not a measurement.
{"formula": "Pd4AgSb", "space_group": "C2/m", "property": "orbital make-up of the electronic states", "method": {"name": "r²SCAN, with Löwdin's projections of the states", "program": "our DFT code", "known_error": "In our tests on 61 crystals, our DFT code and VASP agreed within 0.05 eV on a centre and 1 point on a share nine times in ten, but another choice of orbitals often changes a share by 10 to 60% of itself, and typically moves a centre by 0.1 eV, or by 0.3 for an early metal's d and 0.7 for a metal's p."}, "notes": ["Our DFT code projects the states on free atoms' orbitals, made orthogonal by Löwdin's method, and our own script averages over energy, so counts and shares are approximate.", "A shell's centre is the mean energy of the middle 80% of its filled states, over all its element's atoms, and its marks are the means around their 10% and 90% points. Its count includes its share of the bonds, so a formally empty shell has one too.", "Energies are from the Fermi level, and states are counted down to −12 eV, or −17 for Sb 5s and Sb 5p. A shell may have gaps between its marks, so its centre is a mean and needn't be a level. Weight in a distant band can pull a mark far out, and the centre too.", "Densities of states are of both spins, and are converged to about 5%, except beside narrow peaks and in dips. Those at the Fermi level are averaged over about 0.1 eV, so beside a steep edge they take in its tail.", "The rest of the states lies in shells that aren't named, such as most elements' outer s, or in no orbital, as between the atoms. Most metals' empty p shells aren't projected on, so their neighbours' counts and shares take in part of that weight.", "These states are calculated without spin–orbit coupling, which would split Sb 5p."], "values": {"filled_shells": {"Pd 4d": {"electrons_per_atom": 9.4, "centre_eV": -2.64, "lower_mark_eV": -4.9, "upper_mark_eV": -1.0}, "Ag 4d": {"electrons_per_atom": 9.8, "centre_eV": -4.73, "lower_mark_eV": -5.7, "upper_mark_eV": -2.5}, "Sb 5s": {"electrons_per_atom": 1.6, "centre_eV": -10.15, "lower_mark_eV": -11.4, "upper_mark_eV": -2.2}, "Sb 5p": {"electrons_per_atom": 3.2, "centre_eV": -4.71, "lower_mark_eV": -6.4, "upper_mark_eV": -1.1}}, "states_at_the_fermi_level_per_eV_per_atom": 0.4, "mean_states_per_eV_per_atom_in_ranges_from_the_fermi_level": {"−1.5 to 0 eV": 1.16, "−0.3 to 0 eV": 0.39, "0 to 0.3 eV": 0.42, "0 to 1.5 eV": 0.36}, "shares_at_the_fermi_level_percent": {"Pd 4d": 53, "Sb 5p": 21, "Sb 5s": 4, "Ag 4d": 3, "the rest": 20}, "states_at_the_fermi_level_per_eV_per_atom_of_its_element": {"Pd 4d": 0.32, "Ag 4d": 0.075, "Sb 5s": 0.096, "Sb 5p": 0.5}}, "structure": {"cell": {"a": 9.002, "b": 3.91, "c": 5.82, "beta": 108.82}, "sites": [["Pd", "4i", 0.3332, 0, 0.1697], ["Pd", "4i", 0.3368, 0, 0.6657], ["Ag", "2a", 0, 0, 0], ["Sb", "2c", 0, 0, 0.5]], "relaxed_in": "r²SCAN", "starting_structure": "a calculated one from the Alexandria database"}, "ground_state": {"method": "r²SCAN", "program": "our DFT code", "energy_above_hull_meV_per_atom": 59, "magnetic_order": "none"}, "notes_on_the_results": {"notes": ["Within 1.5 eV of the Fermi level the density of states, per eV and atom and averaged over about 0.1 eV, is highest (1.99) at −1.10 eV. Within 1.5 eV of the Fermi level it is lowest (0.30) at the upper end of that range."]}, "run_times": {"this_property": ["Our DFT code, r²SCAN single point with density of states (6 atoms, 700 k-points, 4,332-point k-mesh for the density of states): 28 s on 16 vCPUs (AMD EPYC)."]}}